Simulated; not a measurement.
{"formula": "Tl3CaNi2F9", "space_group": "P-3m1", "property": "magnetic ground state among collinear orders", "method": {"name": "r²SCAN+U (U = 2.4 eV on Ni)", "program": "dft", "known_error": "On oxides and halides with a U in our tests, it told rightly whether a magnet has a net moment or is an antiferromagnet in 158 of 184, missed measured ordered moments by 0.3 μB on average, and gave an order to 10 of 11 that really have none. Its competing phases and elements may have used any of our builds. Put on one zero, their energies agreed within 0.13 meV per atom in nine of ten, but about one magnetic run in fifty ended in another state."}, "notes": ["The moments are spins alone, and a site's is that within a sphere whose radius is about 0.4 of its atom's shortest bond.", "The values with spin–orbit coupling rest on a further run, with no atom moved and the spins started along c. All the others leave it out.", "In our tests on five chlorides and bromides, the gap in r²SCAN with a U was up to 1.5 eV too narrow. We have tested no fluoride, whose gap may be several eV too narrow.", "With spin–orbit coupling a gap in r²SCAN+U is usually too narrow, so it needn't be nearer the real one than the gap without."], "caution": "Some of these results are doubtful; see the notes after them.", "values": {"magnetic_order": "antiferromagnetic", "kind_of_order_is_decided_in_this_method": true, "net_moment_μB_per_formula_unit": 0.0, "site_moments_μB": {"Ni": [1.75, -1.75]}, "with_spin_orbit": {"sizes_of_spin_moments_μB": {"Ni": 1.75}}, "without_it_on_the_same_k_points": {"sizes_of_spin_moments_μB": {"Ni": 1.75}}, "list_of_orders": [{"order": "the ground state's order (spins opposed in all of the Ni–Ni pairs at 4.14 Å and all at 6.05 Å)", "energy_meV_per_magnetic_atom": -26}, {"order": "spins opposed in all of the Ni–Ni pairs at 4.14 Å and none at 6.05 Å", "energy_meV_per_magnetic_atom": -26}, {"order": "spins opposed in 2/3 of the Ni–Ni pairs at 4.14 Å and 1/3 at 6.05 Å", "energy_meV_per_magnetic_atom": -17.6}, {"order": "spins opposed in 2/3 of the Ni–Ni pairs at 4.14 Å and 2/3 at 6.05 Å", "energy_meV_per_magnetic_atom": -17.4}, {"order": "parallel spins", "energy_meV_per_magnetic_atom": 0}]}, "structure": {"cell": {"a": 5.922, "c": 7.317}, "sites": [["Tl", "1a", 0, 0, 0], ["Tl", "2d", "1/3", "2/3", 0.3193], ["Ca", "1b", 0, 0, 0.5], ["Ni", "2d", "1/3", "2/3", 0.8421], ["F", "3e", 0.5, 0, 0], ["F", "6i", 0.1748, 0.8252, 0.6828]], "relaxed_in": "r²SCAN+U (U = 2.4 eV on Ni)", "starting_structure": "a calculated one from the Alexandria database"}, "ground_state": {"method": "r²SCAN+U", "program": "dft", "energy_above_hull_meV_per_atom": 8}, "notes_on_the_results": {"notes": ["By their coarse meshes of k-points, the list's energies can be several meV off.", "Spins are opposed in all of the Ni–Ni pairs at 4.13 Å and in none at 5.92 Å. The spins form alternating (001) layers, 2.3 to 5.0 Å apart. The pairs that F bridges at over 140° are Ni–F–Ni at 4.13 Å (180°), all opposed.", "This is the lowest state found from nine collinear starts. The list's distances and energies, per Ni, are from rougher runs with fewer k-points, on the structure relaxed from parallel spins. With the two compared states relaxed and with the full k-points, this state lies 26 meV per Ni below parallel spins. The list leaves out further states, from −9.0 up."]}}